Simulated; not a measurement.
{"formula": "In7Bi", "space_group": "Fm-3m", "property": "electric field gradients and quadrupole couplings", "method": {"name": "r²SCAN", "program": "dft", "known_error": "In our tests on 74 crystals, 83 quadrupole couplings of various elements lay typically 10% from the measured ones, and within 25% four times in five, though small ones can be far off."}, "notes": ["The gradients are for atoms at rest. Vzz is the tensor's principal value of largest size. A coupling is the size of eQVzz/h, for the isotope's tabulated quadrupole moment Q (Stone, IAEA, INDC(NDS)-0833, 2021). A site's number counts its element's sites in the structure's order.", "Spin–orbit coupling is left out, which can move the gradients at and beside In and Bi. In our tests it moved some heavy elements' by next to nothing, and Bi's in Bi₂Se₃ by over half."], "caution": "Some of these results are doubtful; see the notes after them.", "structure": {"cell": {"a": 9.569}, "sites": [["In", "4a", 0, 0, 0], ["In", "24d", 0, 0.25, 0.25], ["Bi", "4b", 0.5, 0.5, 0.5]], "relaxed_in": "r²SCAN", "starting_structure": "a calculated one, made by putting other elements into a structure from the Materials Project or the Crystallography Open Database and relaxing it with the learned potential PET-OMat"}, "values": {"sites": {"In1": {"Vzz_1e21_V_per_m2": 0.0}, "In2": {"Vzz_1e21_V_per_m2": -1.22, "asymmetry": 0.84, "Vzz_axis": "along ⟨110⟩ (towards a neighbouring In)", "isotope": "115In", "quadrupole_coupling_size_MHz": 22.7, "highest_NQR_line_MHz": 3.56}, "Bi": {"Vzz_1e21_V_per_m2": 0.0}}}, "ground_state": {"method": "r²SCAN", "program": "dft", "energy_above_hull_meV_per_atom": 52, "magnetic_order": "none"}, "notes_on_the_results": {"notes": ["By Löwdin's projections, In2's p orbital along the axis of Vzz holds 0.56 electrons, and the two across it 0.54 each on average. These counts move charge from anions to cations, so they compare only between sites with like neighbours, and to about 0.03 electron. In our tests an imbalance of under 0.2 electron followed the gradient poorly.", "Where the asymmetry is near 1, Vzz's sign and axis say little."]}, "run_times": {"this_property": ["r²SCAN single point with electric field gradients, 2 runs (8 atoms): 11 s (1,024 k-points) and 16 s (12×12×12 k-mesh) on 4 vCPUs (AMD EPYC).", "r²SCAN single point (8 atoms, 432 k-points): 12 s on 4 vCPUs (AMD EPYC).", "Together these used 2.6 vCPU-minutes."]}}